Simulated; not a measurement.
{"formula": "La5Rh2Ag2", "space_group": "Cmce", "property": "relaxed structure and formation energy", "method": {"name": "r²SCAN", "program": "dft", "known_error": "On alloys and other crystals with few anions or none in our tests, it missed measured formation enthalpies by 0.05 eV per atom and volumes by 1.5% on average. Its competing phases and elements may have used any of our builds. Put on one zero, their energies agreed within 0.13 meV per atom in nine of ten, but about one magnetic run in fifty ended in another state."}, "notes": ["The hull is built from a list of measured and predicted phases of these elements, in the same method. Most of those were relaxed by a learned potential and then loosely by DFT, which in a few left the potential's cell as it was.", "In our tests the cohesive energies of 22 transition metals missed by 0.4 eV per atom on average, and a compound carries its elements' errors in proportion.", "The states at the Fermi level are averaged over about 0.1 eV.", "A label such as La1 counts that element's sites, in the structure's order.", "The formation energy is relative to double hcp La, fcc Rh and fcc Ag.", "Our list of phases has no other structure of this formula, so none was compared."], "values": {"formation_energy_eV_per_atom": -0.469, "energy_above_hull_meV_per_atom": 48, "cohesive_energy_eV_per_atom": 4.5, "band_gap_eV": 0.0, "states_at_fermi_level_per_eV_per_atom": 1.05, "unenhanced_sommerfeld_coefficient_mJ_per_K2_per_mol_of_atoms": 2.48, "density_g_per_cm3": 7.45, "volume_Å3_per_atom": 27.66, "magnetic_order": "none", "dimensions_of_bonding": 3, "is_polar": false, "nearest_neighbours_Å": {"La–Rh": 2.94, "La–Ag": 3.22}, "neighbours": {"La1": "4 Rh (2 at 3.03 and 2 at 3.10 Å), 2 Ag at 3.43 Å and 8 La (4 at 3.53 and 4 at 3.55 Å)", "La2": "3 Rh (1 at 2.94, 1 at 3.15 and 1 at 3.16 Å), 3 Ag (1 at 3.22, 1 at 3.23 and 1 at 3.25 Å) and 3 La (1 at 3.53, 1 at 3.55 and 1 at 3.84 Å)", "Rh": "8 La at 2.94 to 3.16 Å and 1 Rh at 3.02 Å", "Ag": "7 La at 3.22 to 3.43 Å"}, "lowest_mixture_of_other_formulas": [{"formula": "La2RhAg", "space_group": "P2_1/m", "share_of_atoms": 0.556, "formation_energy_eV_per_atom": -0.565, "structure_is_by_analogy": true}, {"formula": "La7Rh3", "space_group": "P6_3mc", "share_of_atoms": 0.278, "formation_energy_eV_per_atom": -0.572, "structure_is_from": "the Materials Project"}, {"formula": "LaAg", "space_group": "Pnma", "share_of_atoms": 0.167, "formation_energy_eV_per_atom": -0.268, "structure_is_by_analogy": true}], "energy_above_that_mixture_meV_per_atom": 48}, "structure": {"cell": {"a": 16.053, "b": 7.812, "c": 7.94}, "sites": [["La", "4a", 0, 0, 0], ["La", "16g", 0.125, 0.172, 0.3277], ["Rh", "8f", 0, 0.1371, 0.6338], ["Ag", "8d", 0.2135, 0, 0]], "relaxed_in": "r²SCAN", "before_relaxation": {"source": "a calculated one from the Alexandria database", "space_group": "Cmce", "cell": {"a": 16.079, "b": 7.874, "c": 7.957}, "sites": [["La", "4a", 0, 0, 0], ["La", "16g", 0.1245, 0.1721, 0.3283], ["Rh", "8f", 0, 0.1359, 0.6338], ["Ag", "8d", 0.2131, 0, 0]]}}, "notes_on_the_results": {"notes": ["DFT reaches this structure both by itself and after a learned potential has taken the relaxation's first steps. No distortion of lower symmetry was looked for, except any that an order of spins or orbitals brings, so the crystal may be unstable against one.", "No lower state came from starting with parallel or opposed spins."]}, "run_times": {"relaxation_and_ground_state": ["The learned potential PET-MAD, first guess at the structure, which DFT may not use (18 atoms): 23 s on 4 vCPUs (AMD EPYC).", "r²SCAN single point, 3 runs (18 atoms): from 24 s (90 k-points, light settings) to 71 s (3×3×3 k-mesh, spin-polarised) on 4 vCPUs, summing to 2.6 min.", "r²SCAN single point, 17 runs (18 atoms): from 15 s to 77 s (both of those: 90 k-points, spin-polarised, light settings) on 16 vCPUs, summing to 8.7 min.", "r²SCAN relaxation, 2 runs (18 atoms): 13 s (36 k-points, 3 steps) and 25 s (90 k-points, 5 steps) on 16 vCPUs (AMD EPYC).", "r²SCAN single point with band energies (18 atoms, 90 k-points, bands at 100 k-points): 37 s on 16 vCPUs (AMD EPYC).", "Together these used 2.8 vCPU-hours."]}}